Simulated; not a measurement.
{"material": "amorphous SiO₂/largely crystalline HfO₂ with an oxide layer of 50% Ga and 50% In", "family": "dipole layers between amorphous silica and largely crystalline hafnia", "design": {"dopant": "Ga", "codopant": "In", "share": 50}, "added_cations_1e14_per_cm2": {"Ga": 3.63, "In": 3.63}, "method": "Learned potentials made this structure. NEP89 quenched the two films, and PET-MAD relaxed them, and then, with every mass set to 25 u, melted the middle of the stack at 5000 K, held it at 3200 K for 4.5 ps, cooled it to 1400 K in 9 ps and then to 100 K, and relaxed it. r²SCAN at 500 eV (PAW, Γ point, dipole correction) then relaxed it for up to 12 steps, towards 0.12 eV/Å. Atoms tagged 0 stayed where the potentials put them, and those tagged 2 moved as one body. The undoped stacks' and crystalline oxides' values were calculated beforehand in the DFT code, with the same PAW files. A threshold shift is the vacuum step of a blank, which is the same stack with a layer of HfO₂, less this stack's.", "check_against_measurements": "This method missed its check: for six elements, differences between mean shifts were 0.32 V off, where 0.25 was allowed and predicting no change gives 0.44. That supports a large change's direction, and not its size. The other quantities are unchecked. No measured shift was compared for Ga. No measured shift was compared for In.", "limits": "There is no silicon channel, gate metal or fixed charge, and the layer was put at the interface by hand. The potentials have no explicit long-range electrostatics. PET-MAD's energies favour large dipoles more than r²SCAN's do, so it probably exaggerates differences between layers. The slab's free faces can set its gap. The melt's height is fixed by an assumed volume for each oxide, which the added thickness mostly repeats.", "note": "This is one small glass. Its step scatters from glass to glass by 0.6 to 1.2 V, depending on the layer, so only the mean of many is a prediction. A state's shares are as the DFT code divides it among the atoms, and another division would give other shares.", "zero_of_the_shifts": "The blank only adds HfO₂ to HfO₂, which should shift nothing, yet its vacuum step lies 0.26 ± 0.05 V from that of the stack with no layer, for an unknown cause. So the zero of these shifts is unsure by about that much, and those from the blank were mostly more negative than the measured ones. This layer's mean shift is negative from the blank and positive from the stack with no layer, so the calculation doesn't show which way it moves a threshold.", "threshold_shift_of_all_cells_V": {"mean": -0.091, "standard_error": 0.069, "cells": 128, "mean_from_the_stack_with_no_layer": 0.173}, "r2SCAN": {"vacuum_step_hafnia_less_silica_eV": -0.596, "slab_gap_eV": 3.532, "highest_filled_state_shares": {"O": 0.95, "Si": 0.0, "Hf": 0.04, "Ga": 0.0, "In": 0.01}, "lowest_empty_state_shares": {"O": 0.57, "Si": 0.01, "Hf": 0.14, "Ga": 0.05, "In": 0.23}, "threshold_shift_V": -1.327, "largest_force_left_eV_per_angstrom": 0.106, "dopants": {"Ga": {"effective_coordination_number": 4.33, "oxygen_bond_angstrom": 1.88, "share_of_its_oxygens_on_Si": 0.0, "share_of_its_oxygens_on_Hf": 0.93}, "In": {"effective_coordination_number": 4.5, "oxygen_bond_angstrom": 2.113, "share_of_its_oxygens_on_Si": 0.11, "share_of_its_oxygens_on_Hf": 0.83}}, "Si_O_Si_bridges": 45, "oxygens_on_one_Si": 6, "O_O_bonds": 0}, "structure_from_the_learned_potentials": {"cell_angstrom": [10.5, 10.5, 29.0], "elements": "O O O O O Si O Si O O O O Si O Si O Si O Si O O O O Si O Si Si Si O Si O O O Si O Si Si O Si Si O O Si O O Si O Si O O O O O O O Si Si O O O O Si O O O O O O Si O O Si O O O O Hf O Hf Hf Hf Hf O O O O O O O Hf O O O O O O Hf O Hf Hf O O O O O O Hf O O O O Hf O Hf O O O Hf O Hf O O O O Hf O O O O O Hf Hf Hf O O Hf Hf O O Hf O Hf Hf Hf Ga In O O O In O In Ga Ga In O O O O O O O O Ga", "tags": "11101000101010011001111111101001000111111101001000110011101000000100001011211122222121222121112122121111212211212121222222112212221211111211211211111111111111111111", "positions_angstrom": [[4.326, 1.737, 10.344], [2.19, 7.949, 10.165], [5.63, 6.109, 11.682], [7.817, 4.798, 8.103], [6.007, 0.913, 16.0], [1.522, 1.25, 6.352], [5.402, 3.393, 7.846], [4.64, 0.647, 6.483], [3.93, 8.596, 12.123], [2.52, 8.545, 5.532], [4.115, 4.733, 9.88], [1.077, 5.396, 6.833], [4.808, 0.387, 9.584], [9.558, 6.74, 8.064], [8.636, 4.002, 6.947], [9.049, 1.177, 9.16], [2.374, 8.524, 11.706], [3.071, 0.876, 6.238], [10.462, 2.067, 8.706], [0.227, 3.902, 12.225], [1.507, 9.904, 11.862], [7.558, 6.649, 9.938], [2.473, 2.433, 12.101], [9.688, 5.108, 11.716], [9.696, 9.216, 13.103], [8.22, 9.251, 12.331], [0.501, 10.319, 13.081], [1.106, 8.886, 6.249], [10.194, 6.423, 12.462], [4.436, 5.568, 5.851], [0.708, 10.421, 5.789], [0.636, 2.458, 10.123], [4.964, 9.688, 5.85], [10.241, 6.297, 6.645], [1.336, 2.779, 5.746], [6.777, 1.353, 12.754], [4.394, 5.08, 11.44], [7.502, 1.698, 11.307], [4.12, 2.204, 11.867], [7.897, 0.587, 10.181], [1.838, 7.784, 13.14], [9.683, 5.115, 10.08], [2.011, 4.146, 6.379], [8.605, 9.782, 10.86], [1.316, 8.785, 7.876], [4.153, 4.334, 8.331], [0.079, 1.315, 12.58], [5.995, 3.208, 6.322], [0.04, 7.7, 5.867], [4.352, 5.691, 7.472], [7.599, 7.76, 12.331], [7.263, 10.304, 13.105], [7.597, 3.036, 6.216], [9.241, 5.176, 5.977], [3.448, 9.977, 9.612], [0.853, 2.456, 11.722], [7.209, 6.407, 11.513], [9.753, 3.099, 7.688], [5.804, 8.047, 14.46], [5.626, 4.54, 5.457], [3.855, 8.33, 7.771], [4.02, 8.399, 6.141], [4.667, 7.1, 5.405], [5.421, 1.825, 5.718], [1.115, 1.322, 7.897], [6.362, 10.462, 9.918], [2.792, 3.655, 7.732], [5.012, 0.698, 8.068], [2.661, 8.774, 8.793], [3.067, 4.83, 5.337], [8.068, 5.125, 12.06], [8.626, 5.834, 9.033], [2.348, 0.295, 20.075], [0.74, 2.884, 18.075], [2.272, 2.025, 23.662], [4.672, 5.928, 17.92], [3.902, 9.612, 19.542], [5.589, 0.486, 19.979], [7.522, 8.423, 23.235], [2.27, 5.836, 22.14], [0.521, 8.424, 23.237], [0.522, 3.172, 23.237], [7.522, 6.95, 21.847], [9.278, 0.437, 19.998], [0.521, 9.674, 21.652], [2.162, 3.017, 14.999], [0.522, 1.701, 21.847], [5.772, 7.278, 23.661], [0.522, 4.424, 21.654], [4.102, 4.506, 19.38], [9.269, 9.717, 23.608], [7.456, 0.738, 18.188], [2.278, 5.21, 19.946], [0.96, 10.128, 14.593], [9.27, 2.025, 23.661], [9.339, 5.642, 20.08], [4.022, 8.422, 23.238], [7.52, 1.7, 21.847], [5.476, 1.621, 17.975], [5.771, 5.836, 22.139], [3.136, 5.681, 12.239], [2.715, 4.768, 17.14], [5.8, 5.594, 20.086], [2.283, 8.864, 18.404], [2.271, 7.276, 23.663], [5.838, 8.414, 19.575], [5.77, 0.587, 22.136], [9.271, 7.276, 23.662], [6.164, 3.248, 18.983], [0.934, 7.743, 16.13], [4.019, 4.422, 21.656], [1.728, 9.724, 16.477], [7.521, 9.673, 21.651], [3.913, 7.623, 13.886], [4.019, 9.672, 21.654], [7.575, 5.922, 18.101], [2.269, 9.718, 23.611], [2.27, 0.587, 22.138], [0.522, 6.95, 21.848], [9.271, 0.588, 22.136], [5.771, 2.027, 23.662], [5.77, 4.468, 23.613], [6.322, 5.246, 15.479], [0.157, 0.127, 17.501], [7.521, 3.172, 23.237], [4.021, 1.7, 21.848], [0.207, 5.731, 17.859], [4.021, 6.949, 21.851], [7.519, 4.423, 21.654], [2.268, 4.467, 23.614], [7.602, 4.493, 19.567], [9.272, 5.837, 22.138], [7.482, 9.782, 19.54], [0.77, 5.572, 14.823], [3.69, 2.67, 18.668], [0.057, 7.337, 14.197], [2.417, 2.696, 16.908], [9.271, 4.466, 23.61], [2.838, 0.805, 16.654], [9.355, 1.717, 18.07], [5.772, 9.718, 23.61], [0.38, 4.455, 19.453], [5.391, 9.565, 15.996], [4.021, 3.172, 23.238], [1.47, 5.962, 16.533], [0.52, 9.726, 19.455], [4.744, 3.667, 12.158], [9.16, 3.181, 19.485], [8.81, 7.187, 15.392], [6.856, 3.094, 15.544], [6.539, 8.097, 16.914], [9.212, 7.109, 17.532], [4.568, 5.044, 16.271], [6.974, 6.94, 15.426], [2.253, 4.55, 13.752], [4.911, 3.194, 16.461], [5.102, 1.233, 12.73], [4.74, 10.104, 17.797], [8.474, 2.79, 16.735], [3.618, 5.888, 14.891], [3.53, 8.934, 15.374], [7.291, 2.486, 13.71], [9.065, 8.596, 18.905], [6.07, 6.965, 18.495]]}, "structure_after_r2SCAN": {"cell_angstrom": [10.5, 10.5, 29.0], "elements": "O O O O O Si O Si O O O O Si O Si O Si O Si O O O O Si O Si Si Si O Si O O O Si O Si Si O Si Si O O Si O O Si O Si O O O O O O O Si Si O O O O Si O O O O O O Si O O Si O O O O Hf O Hf Hf Hf Hf O O O O O O O Hf O O O O O O Hf O Hf Hf O O O O O O Hf O O O O Hf O Hf O O O Hf O Hf O O O O Hf O O O O O Hf Hf Hf O O Hf Hf O O Hf O Hf Hf Hf Ga In O O O In O In Ga Ga In O O O O O O O O Ga", "tags": "11101000101010011001111111101001000111111101001000110011101000000100001011211122222121222121112122121111212211212121222222112212221211111211211211111111111111111111", "positions_angstrom": [[4.4, 1.72, 10.356], [2.231, 7.929, 10.145], [5.701, 6.124, 11.724], [7.817, 4.798, 8.103], [6.291, 1.04, 15.866], [1.522, 1.25, 6.352], [5.402, 3.393, 7.846], [4.64, 0.647, 6.483], [4.053, 8.676, 11.997], [2.52, 8.545, 5.532], [4.201, 4.73, 9.869], [1.077, 5.396, 6.833], [4.827, 0.365, 9.581], [9.558, 6.74, 8.064], [8.636, 4.002, 6.947], [9.06, 1.168, 9.115], [2.481, 8.568, 11.648], [3.071, 0.876, 6.238], [10.462, 2.067, 8.706], [0.306, 3.943, 12.194], [1.584, 9.936, 11.776], [7.572, 6.648, 9.944], [2.53, 2.431, 12.048], [9.777, 5.162, 11.704], [9.789, 9.26, 13.033], [8.305, 9.29, 12.296], [0.591, 10.35, 13.001], [1.106, 8.886, 6.249], [10.321, 6.48, 12.416], [4.436, 5.568, 5.851], [0.708, 10.421, 5.789], [0.644, 2.474, 10.107], [4.964, 9.688, 5.85], [10.241, 6.297, 6.645], [1.336, 2.779, 5.746], [6.855, 1.402, 12.705], [4.469, 5.098, 11.419], [7.495, 1.707, 11.214], [4.179, 2.213, 11.869], [7.904, 0.574, 10.126], [2.008, 7.836, 13.078], [9.698, 5.122, 10.068], [2.011, 4.146, 6.379], [8.65, 9.801, 10.812], [1.316, 8.785, 7.876], [4.153, 4.334, 8.331], [0.142, 1.348, 12.55], [5.995, 3.208, 6.322], [0.04, 7.7, 5.867], [4.352, 5.691, 7.472], [7.693, 7.798, 12.306], [7.36, 10.359, 13.069], [7.597, 3.036, 6.216], [9.241, 5.176, 5.977], [3.438, 9.995, 9.589], [0.911, 2.493, 11.698], [7.281, 6.432, 11.532], [9.753, 3.099, 7.688], [6.003, 8.128, 14.352], [5.626, 4.54, 5.457], [3.855, 8.33, 7.771], [4.02, 8.399, 6.141], [4.667, 7.1, 5.405], [5.421, 1.825, 5.718], [1.115, 1.322, 7.897], [6.384, 10.411, 9.874], [2.792, 3.655, 7.732], [5.012, 0.698, 8.068], [2.661, 8.774, 8.793], [3.067, 4.83, 5.337], [8.166, 5.181, 12.093], [8.626, 5.834, 9.033], [2.644, 0.419, 19.907], [1.039, 2.969, 17.966], [2.572, 2.148, 23.499], [4.94, 6.064, 17.751], [4.196, 9.723, 19.393], [5.88, 0.609, 19.816], [7.822, 8.545, 23.072], [2.57, 5.959, 21.977], [0.821, 8.546, 23.074], [0.822, 3.295, 23.074], [7.822, 7.072, 21.684], [9.572, 0.568, 19.836], [0.821, 9.797, 21.49], [2.348, 3.08, 14.887], [0.822, 1.824, 21.684], [6.072, 7.4, 23.498], [0.822, 4.547, 21.491], [4.385, 4.623, 19.218], [9.569, 9.839, 23.445], [7.749, 0.871, 18.048], [2.573, 5.339, 19.781], [1.101, 10.106, 14.486], [9.57, 2.148, 23.498], [9.629, 5.767, 19.908], [4.322, 8.545, 23.075], [7.82, 1.823, 21.684], [5.775, 1.748, 17.847], [6.071, 5.959, 21.976], [3.175, 5.717, 12.119], [2.997, 4.849, 17.005], [6.086, 5.734, 19.914], [2.575, 8.971, 18.248], [2.571, 7.399, 23.5], [6.119, 8.541, 19.434], [6.07, 0.71, 21.974], [9.571, 7.398, 23.499], [6.452, 3.39, 18.815], [1.209, 7.816, 16.031], [4.319, 4.545, 21.493], [1.989, 9.813, 16.347], [7.821, 9.796, 21.488], [4.132, 7.724, 13.78], [4.319, 9.795, 21.491], [7.842, 6.056, 17.929], [2.569, 9.84, 23.448], [2.57, 0.71, 21.975], [0.822, 7.073, 21.685], [9.571, 0.71, 21.973], [6.071, 2.149, 23.499], [6.07, 4.591, 23.45], [6.556, 5.364, 15.32], [0.44, 0.25, 17.351], [7.821, 3.295, 23.074], [4.321, 1.823, 21.685], [0.474, 5.787, 17.716], [4.321, 7.072, 21.688], [7.819, 4.546, 21.491], [2.568, 4.59, 23.451], [7.89, 4.626, 19.411], [9.572, 5.959, 21.975], [7.768, 9.906, 19.385], [0.933, 5.65, 14.754], [3.978, 2.769, 18.532], [0.247, 7.427, 14.137], [2.696, 2.773, 16.789], [9.571, 4.588, 23.448], [3.107, 0.894, 16.455], [9.636, 1.847, 17.912], [6.072, 9.841, 23.447], [0.674, 4.549, 19.315], [5.623, 9.714, 15.847], [4.321, 3.294, 23.075], [1.742, 6.036, 16.413], [0.812, 9.86, 19.306], [4.792, 3.686, 12.148], [9.427, 3.306, 19.317], [9.026, 7.326, 15.32], [7.116, 3.224, 15.419], [6.756, 8.244, 16.787], [9.518, 7.204, 17.449], [4.808, 5.149, 16.116], [7.199, 7.062, 15.344], [2.379, 4.632, 13.676], [5.158, 3.306, 16.309], [5.181, 1.272, 12.746], [5.008, 10.239, 17.645], [8.776, 2.91, 16.551], [3.808, 5.987, 14.757], [3.757, 9.06, 15.227], [7.439, 2.564, 13.58], [9.339, 8.723, 18.768], [6.335, 7.09, 18.355]]}, "run_times": ["melt and quench of 2 cells with the learned potential PET-MAD, 64 runs (164 atoms): 2,065 to 4,685 s each on 4 vCPUs (AMD EPYC, Intel Xeon).", "r²SCAN relaxation, 128 runs (164 atoms): 97 to 764 s each on 16 vCPUs (AMD EPYC, Intel Xeon).", "HSE06 single point, 4 runs (164 atoms): 404 to 773 s each on 16 vCPUs (AMD EPYC, Intel Xeon)."]}